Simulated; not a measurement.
{"formula": "HfZrCu", "space_group": "Cmcm", "property": "orbital make-up of the electronic states", "method": {"name": "r²SCAN, with Löwdin's projections of the states", "program": "our DFT code", "known_error": "In our tests on 61 crystals, our DFT code and VASP agreed within 0.05 eV on a centre and 1 point on a share nine times in ten, but another choice of orbitals often changes a share by 10 to 60% of itself, and typically moves a centre by 0.1 eV, or by 0.3 for an early metal's d and 0.7 for a metal's p."}, "notes": ["Our DFT code projects the states on free atoms' orbitals, made orthogonal by Löwdin's method, and our own script averages over energy, so counts and shares are approximate.", "A shell's centre is the mean energy of the middle 80% of its filled states, over all its element's atoms, and its marks are the means around their 10% and 90% points. Its count includes its share of the bonds, so a formally empty shell has one too.", "Energies are from the Fermi level, and states are counted down to −12 eV, or −17 for Hf 5d and Zr 4d. A shell may have gaps between its marks, so its centre is a mean and needn't be a level. Weight in a distant band can pull a mark far out, and the centre too.", "Densities of states are of both spins, and are converged to about 5%, except beside narrow peaks and in dips. Those at the Fermi level are averaged over about 0.1 eV, so beside a steep edge they take in its tail.", "The rest of the states lies in shells that aren't named, such as most elements' outer s, or in no orbital, as between the atoms. Most metals' empty p shells aren't projected on, so their neighbours' counts and shares take in part of that weight.", "These states are calculated without spin–orbit coupling, which would split Hf 5d."], "structure": {"cell": {"a": 4.511, "b": 11.164, "c": 4.509}, "sites": [["Hf", "4c", 0, 0.0943, 0.25], ["Zr", "4c", 0, 0.4041, 0.25], ["Cu", "4c", 0, 0.7499, 0.25]], "relaxed_in": "r²SCAN", "starting_structure": "a calculated one from the Alexandria database"}, "values": {"filled_shells": {"Hf 5d": {"electrons_per_atom": 3.1, "centre_eV": -1.79, "lower_mark_eV": -4.1, "upper_mark_eV": -0.5}, "Zr 4d": {"electrons_per_atom": 3.2, "centre_eV": -1.8, "lower_mark_eV": -4.1, "upper_mark_eV": -0.6}, "Cu 3d": {"electrons_per_atom": 9.7, "centre_eV": -3.52, "lower_mark_eV": -4.1, "upper_mark_eV": -2.6}}, "states_at_the_fermi_level_per_eV_per_atom": 0.49, "mean_states_per_eV_per_atom_in_ranges_from_the_fermi_level": {"−1.5 to 0 eV": 0.94, "−0.3 to 0 eV": 0.39, "0 to 0.3 eV": 0.65, "0 to 1.5 eV": 0.8}, "shares_at_the_fermi_level_percent": {"Zr 4d": 33, "Hf 5d": 30, "Cu 3d": 5, "the rest": 32}, "states_at_the_fermi_level_per_eV_per_atom_of_its_element": {"Hf 5d": 0.45, "Zr 4d": 0.48, "Cu 3d": 0.072}}, "ground_state": {"method": "r²SCAN", "program": "our DFT code", "energy_above_hull_meV_per_atom": 6, "magnetic_order": "none"}, "notes_on_the_results": {"notes": ["Within 1.5 eV of the Fermi level the density of states, per eV and atom and averaged over about 0.1 eV, is highest (1.59) at −0.85 eV. It stays above half of that from −1.63 to −0.53 eV, which reaches beyond those 1.5 eV. Within 1.5 eV of the Fermi level it is lowest (0.37) at −0.15 eV.", "The remaining notes are on the crystal's structure and ground state.", "The crystal lies 6 meV per atom above another structure of this formula, one from OQMD in space group I4mm."]}, "run_times": {"this_property": ["Our DFT code, r²SCAN single point with density of states (6 atoms, 648 k-points, 3,840-point k-mesh for the density of states): 30 s on 16 vCPUs (Intel Xeon)."]}}